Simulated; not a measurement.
{"formula": "YRh6Ge4", "space_group": "P-6m2", "property": "electric field gradients and quadrupole couplings", "method": {"name": "r²SCAN", "program": "dft", "known_error": "In our tests on 74 crystals, 83 quadrupole couplings of various elements lay typically 10% from the measured ones, and within 25% four times in five, though small ones can be far off."}, "notes": ["The gradients are for atoms at rest. Vzz is the tensor's principal value of largest size. A coupling is the size of eQVzz/h, for the isotope's tabulated quadrupole moment Q (Stone, IAEA, INDC(NDS)-0833, 2021). A site's number counts its element's sites in the structure's order."], "caution": "Some of these results are doubtful; see the notes after them.", "values": {"sites": {"Y": {"Vzz_1e21_V_per_m2": -4.14, "asymmetry": 0.0}, "Rh1": {"Vzz_1e21_V_per_m2": 5.02, "asymmetry": 0.69}, "Rh2": {"Vzz_1e21_V_per_m2": -5.06, "asymmetry": 0.5}, "Ge1": {"Vzz_1e21_V_per_m2": 1.69, "asymmetry": 0.0, "Vzz_axis": "along c", "isotope": "73Ge", "quadrupole_coupling_size_MHz": 8.03, "highest_NQR_line_MHz": 1.34}, "Ge2": {"Vzz_1e21_V_per_m2": 8.09, "asymmetry": 0.52, "Vzz_axis": "at right angles to c", "isotope": "73Ge", "quadrupole_coupling_size_MHz": 38.3, "highest_NQR_line_MHz": 6.25}}}, "structure": {"cell": {"a": 7.15, "c": 3.816}, "sites": [["Y", "1a", 0, 0, 0], ["Rh", "3j", 0.5333, 0.4667, 0], ["Rh", "3k", 0.199, 0.801, 0.5], ["Ge", "1c", "1/3", "2/3", 0], ["Ge", "3k", 0.8031, 0.1969, 0.5]], "relaxed_in": "r²SCAN", "starting_structure": "a calculated one, made by putting other elements into a structure from the Materials Project or the Crystallography Open Database and relaxing it with the learned potential PET-OMat"}, "ground_state": {"method": "r²SCAN", "program": "dft", "energy_above_hull_meV_per_atom": 0, "magnetic_order": "none"}, "notes_on_the_results": {"notes": ["By Löwdin's projections, Ge1's p orbital along the axis of Vzz holds 0.91 electrons, and the two across it 0.95 each on average; Ge2's p orbital along the axis of Vzz holds 0.86 electrons, and the two across it 0.98 each on average. These counts move charge from anions to cations, so they compare only between sites with like neighbours, and to about 0.03 electron. In our tests an imbalance of under 0.2 electron followed the gradient poorly.", "At Y, Rh1 and Rh2, a coarser mesh of k-points may change the gradient by up to a quarter, or by 0.04 × 10²¹ V/m² where it is small."]}, "run_times": {"this_property": ["r²SCAN single point with electric field gradients, 2 runs (11 atoms): 34 s (637 k-points) and 55 s (1,377 k-points) on 4 vCPUs (AMD EPYC).", "r²SCAN single point (11 atoms, 637 k-points): 42 s on 4 vCPUs (AMD EPYC).", "Together these used 8.7 vCPU-minutes."]}}